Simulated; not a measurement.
{"property": "capture of carriers at a defect's level", "host": "wurtzite ZnO", "formula": "ZnO", "space_group": "P6_3mc", "defect": "Cu on a site of Zn next to an interstitial H", "symbol": "Cu_Zn–H_i", "level": "(+1/0)", "series": ["Capture at the levels of Cu_Zn–H_i in wurtzite ZnO", "Capture at the (+1/0) level of Cu_Zn in wurtzite ZnO, alone and with a neighbouring defect", "Capture at the (+1/0) level of H_i in wurtzite ZnO, alone and with a neighbouring defect"], "method": "Every value is calculated by DFT, and not measured, in our plane-wave PAW DFT code. Each is under its method's name: the screened hybrid HSE06; DD-r²SCAN, which is r²SCAN with a share of 1/ε∞ = 0.229 of unscreened exact exchange; the middle-range hybrid HISS; or plain r²SCAN, whose gap is too narrow. The cell has 140 sites, on r²SCAN's lattice, with one mean-value k-point and smooth cutoffs centred on 510 eV (HSE06 and HISS) and 540 eV (DD-r²SCAN and r²SCAN). Each charge's start came from a search of many sites, shapes and spins in r²SCAN and HSE06, on an earlier build. HSE06 relaxed those starts. To find two states that a downhill path joins, one charge's structure is then given the other charge and relaxed. Each method relaxed both states at those spins, and followed each along the line through the minima, with closed shells kept unpolarised. Lower electronic states were searched for at both minima's structures, and not at the other points. The points take a looser SCF tolerance than the default, which moved a test's energy by under 0.2 meV. Where the carrier leaves its orbital on the defect, the difference of the two curves is extended as a straight line. Levels have Kumagai and Oba's correction (Phys. Rev. B 89, 195205), and count from that method's own band edges. The ions beyond the cell are added, as a second vibration that a point charge displaces, to the relaxation energies, Huang–Rhys factors, light, barriers and cross-sections. Cross-sections follow Alkauskas, Yan and Van de Walle (Phys. Rev. B 90, 075202), on each method's anharmonic curves. All take HSE06's electron–phonon coupling with the bands within 26 meV of the edge, uncorrected for the cell's charge, and a point charge's Sommerfeld factor at HSE06's harmonic mean mass. That analysis is by our own code. There is no spin–orbit coupling, dispersion term, vibrational entropy or narrowing of the gap by vibrations.", "lab_check": {"result": "This kind missed most of the marks that were set before it was compared with measurements. Only its levels passed. The figures are HSE06's, mostly for Si, Ge and GaN, and no gate oxide or silicon nitride was checked.", "levels": "Passed in HSE06 and DD-r²SCAN, and missed in the other two. 55 of 57 were found, and missed by 0.13 eV on average (10% of the gap), and by up to 0.67. DD-r²SCAN's missed by 0.13, HISS's by 0.18 and r²SCAN's by 0.28. Differences within a host missed by 0.14 eV, which is 90% of their mean size, though those over 0.2 eV had the right sign in 93% of pairs. The only three in oxides (Ga₂O₃ and ZnO) were all about 0.4 eV too shallow (34 to 71% of their depth). HSE06's gaps of GaN and AlN are 8% too narrow, and the other hybrids' 5 to 16% too wide. Oxides' gaps may be further off.", "relaxation_energies": "Missed. 20 were too large by 0.17 eV on average (53% of the measured mean), as an offset and not a factor, and the other hybrids' were larger still. In GaN about 0.07 eV of that comes from how the measured ones are defined. Changes within a host were good to 28%, and those over 0.1 eV had the right sign in 96% of pairs. Ten phonon energies were 37% too low, largely as they leave out the ions beyond the cell.", "light": "Missed. All 16 energies were too low, by 0.45 eV on average (17%; DD-r²SCAN's missed by 12% and HISS's by 11%) and by up to 1.3 in ZnO, though changes over 0.2 eV within a host all had the right sign. Ten widths in GaN were within 11% on average, but their order was unreliable.", "cross_sections": "Missed badly. 30 of 44 got a value. The 16 that release under three times their relaxation energy were off by a median factor of 10, and by up to 10⁵. The other 14 were off by a median factor of about 6,000, and by up to 10¹⁰ or more, nearly all too low, as were all 7 at attractive centres.", "barriers": "Missed. The cross-sections' own had a value for only 11, which missed by 0.02 eV on average, or as much as their size. Of the 16 classical barriers on the curves, 8 were under 0.1 eV, and the rest were 0.12 to 2.3 eV. So a high barrier or a small cross-section here doesn't show that the real capture is slow."}, "known_error": "A random sample, of 69 levels of 25 defects, was repeated in HSE06 in a cell about twice as large, at one k-point. In gaps over 2 eV the levels moved by 0.3% of the gap on average, the relaxation energies by 1.5% of their mean and the barriers by 5% of theirs. In narrower gaps those were 1.3%, 7% and 27%, the last mostly in a few cases. Cross-sections typically moved under twofold, but at worst by over 10⁵ (in Ge). By the later, fuller set of those repeats, about one in nine distances between the minima, and one in seven Huang–Rhys factors, moved by 10% or more. Searching 26 crossings in all coordinates changed their barriers by about 20% of their mean, and lowered 5 by over 0.1 eV. In a small cell, VASP's HSE06 repeated 172 sums of the two relaxation energies to 0.3% of their mean in the wider gaps, and to 0.5% in the narrower. In one more it ended in another electronic state, and was 55% higher. A barrier that rests on an extended curve is rough. Searching 61 defects again, with three times the random moves, found a lower state at 7 of their 183 stable charges (4%).", "definitions": "Q is the mass-weighted distance along the straight line from the higher charge's minimum (x = 0) to the lower's (x = 1). A charge's relaxation energy is its energy at the other's structure above its own minimum. Its phonon energy is from the cell's curvature along Q about that minimum, and its Huang–Rhys factor counts the phonons in its relaxation. A barrier on the curves is the least classical energy at which the two states meet, with the carrier at its band's edge. Tunnelling or a crossing off the line can make a real activation energy far lower, and a repulsive centre's field adds to it. Marcus's is (released − λ)²/4λ, for the mean relaxation energy λ, where the two are within twofold. A capture is inverted if it releases more than the final charge's relaxation energy. Light's energies are vertical ones, between the level and that band's edge. They're given where they lie in the gap and both charges keep the carrier on the defect, and don't show that it glows. A width is at half height, for a Gaussian. It takes one vibration along the line for all those in the cell, and so is narrower than they would give wherever soft and stiff ones both take part. A cross-section is for direct capture by many phonons alone, into one final structure, and is the coefficient over √(3kT/m), with the density-of-states mass. It leaves out capture through excited or hydrogen-like states, other vibrations, Auger capture and light, so a real one can be far larger. The carrier is taken to be in its band, though many oxides trap holes by themselves. A host's atom between the sites, with an empty site beside it, has sometimes just swung aside by about 1 Å, with its bonds whole. A small v is a vacancy.", "notes_with_values_in_HSE06_unless_they_name_another_method": ["Some of these results are doubtful; see the notes after them."], "band_gap_eV": {"HSE06": 2.54, "DD-r²SCAN": 3.35, "HISS": 3.46, "r²SCAN": 1.26}, "level_above_valence_band_eV": {"HSE06": 1.73, "DD-r²SCAN": 2.31, "HISS": 2.17, "r²SCAN": 0.79}, "distance_between_the_minima_u½Å": {"HSE06": 2.77, "DD-r²SCAN": 2.88, "HISS": 2.66, "r²SCAN": 3.19}, "longest_move_of_an_atom_Å": {"HSE06": 0.26, "DD-r²SCAN": 0.28, "HISS": 0.27, "r²SCAN": 0.33}, "part_of_each_relaxation_energy_from_ions_beyond_the_cell_eV": 0.21, "states": [{"charge": 1, "net_spin_μB": 1, "structure_in_HSE06": "One Cu lies 0.71 Å from a 4-fold site of Zn, with 3 O at 1.84 to 1.90 Å and 1 H at 1.99 Å. One H lies between the sites, with 1 O at 0.96 Å. Those two atoms are 1.99 Å apart.", "relaxation_energy_eV": {"HSE06": 0.99, "DD-r²SCAN": 1.08, "HISS": 1.0, "r²SCAN": 0.78}, "phonon_energy_meV": {"HSE06": 36, "DD-r²SCAN": 37, "HISS": 32, "r²SCAN": 29}, "Huang_Rhys_factor": {"HSE06": 25.0, "DD-r²SCAN": 26.0, "HISS": 28.0, "r²SCAN": 23.0}}, {"charge": 0, "net_spin_μB": 0, "structure_in_HSE06": "One Cu lies 0.80 Å from a 4-fold site of Zn, with 3 O at 1.87 to 2.29 Å, 1 H at 1.95 Å and 2 Zn at 2.68 Å. One H lies between the sites, with 1 O at 0.97 Å. Those two atoms are 1.95 Å apart.", "relaxation_energy_eV": {"HSE06": 0.86, "DD-r²SCAN": 0.89, "HISS": 0.97, "r²SCAN": 0.65}, "phonon_energy_meV": {"HSE06": 25, "DD-r²SCAN": 24, "HISS": 30, "r²SCAN": 19}, "Huang_Rhys_factor": {"HSE06": 29.0, "DD-r²SCAN": 31.0, "HISS": 28.0, "r²SCAN": 26.0}}], "electron_capture": {"reaction": "Cu_Zn–H_i(+1) + e⁻ → Cu_Zn–H_i(0)", "centre": "attractive", "energy_released_eV": {"HSE06": 0.81, "DD-r²SCAN": 1.04, "HISS": 1.3, "r²SCAN": 0.47}, "barrier_on_the_curves_eV": {"HSE06": 0.0, "DD-r²SCAN": 0.01, "HISS": 0.03, "r²SCAN": 0.02}, "Marcus's_barrier_eV": {"HSE06": 0.0, "DD-r²SCAN": 0.0, "HISS": 0.02, "r²SCAN": 0.02}, "emitted_light_eV": {"DD-r²SCAN": 0.14, "HISS": 0.33}, "absorbed_light_that_frees_the_carrier_eV": {"HSE06": 1.81, "DD-r²SCAN": 2.11, "HISS": 2.3, "r²SCAN": 1.25}, "direct_multiphonon_cross_section_at_300_K_cm²": {"HSE06": 9.5e-14, "DD-r²SCAN": 8.7e-14, "r²SCAN": 8.6e-14}, "its_range_among_the_hybrids_in_decades": 0.0, "in_HSE06": {"coupling_eV_per_u½Å": 0.033, "coupling_taken_at": "Cu_Zn–H_i(0)", "Sommerfeld_factor_at_300_K": 8.9, "coefficient_at_300_K_cm³_per_s": 2.2e-06, "cross_section_cm²": {"150 K": 2.2e-13, "450 K": 5.5e-14}, "its_activation_energy_near_300_K_eV": -0.03}}, "hole_capture": {"reaction": "Cu_Zn–H_i(0) + h⁺ → Cu_Zn–H_i(+1)", "centre": "neutral", "energy_released_eV": {"HSE06": 1.73, "DD-r²SCAN": 2.31, "HISS": 2.17, "r²SCAN": 0.79}, "barrier_rests_on_an_extended_curve_in": "HISS", "barrier_on_the_curves_eV": {"r²SCAN": 0.0}, "Marcus's_barrier_eV": {"HSE06": 0.17, "DD-r²SCAN": 0.45, "HISS": 0.35, "r²SCAN": 0.0}, "emitted_light_eV": {"HSE06": 0.74, "DD-r²SCAN": 1.24, "HISS": 1.16}, "its_width_at_0_K_eV": {"HSE06": 0.43, "DD-r²SCAN": 0.45, "HISS": 0.45}, "absorbed_light_that_frees_the_carrier_eV": {"DD-r²SCAN": 3.2, "HISS": 3.13}, "doubts_on_the_cross_section": "The coupling along the line is very weak, as it is where symmetry forbids it, so other vibrations, or a band just past the edge, may carry the capture. With the coupling at Cu_Zn–H_i(0) instead, HSE06 gives 5.1e-20 cm².", "direct_multiphonon_cross_section_at_300_K_cm²": {"HSE06": 1e-18, "DD-r²SCAN": 1.5e-21, "r²SCAN": 8.4e-17}, "its_range_among_the_hybrids_in_decades": 2.8, "in_HSE06": {"coupling_eV_per_u½Å": 0.0015, "coupling_taken_at": "Cu_Zn–H_i(+1)", "Sommerfeld_factor_at_300_K": 1.0, "coefficient_at_300_K_cm³_per_s": 9.1e-12, "cross_section_cm²": {"150 K": 3.5e-19, "450 K": 2.2e-18}, "its_activation_energy_near_300_K_eV": 0.05}}, "agreement_between_methods": {"the_level_lies": {"in the gap's upper half": "HSE06, DD-r²SCAN, HISS and r²SCAN"}, "the_lower_barrier_on_the_curves_is": {"the electron's": "HSE06, DD-r²SCAN and HISS", "neither, within 0.05 eV or both too high": "r²SCAN"}, "the_electron's_capture_is": {"not inverted": "HSE06 and r²SCAN", "inverted": "DD-r²SCAN and HISS"}, "the_hole's_capture_is": {"inverted": "HSE06, DD-r²SCAN, HISS and r²SCAN"}, "range_of_λ_among_the_hybrids_as_percent_of_its_mean": 6}, "atoms_in_HSE06": {"orbital_that_takes_the_carrier": "By Löwdin's projections at x = 0.5 and one k-point, which can make like atoms differ, it has 65% on Cu1 (mostly d), 13% on O4 (mostly p), 7% on O3 (mostly p) and 6% on O2 (mostly p), and 1% on the half of the atoms that is furthest from the defect.", "bonds_and_near_distances_that_change_most_Å_from_+1_to_0": ["O4–Cu1 1.899 → 2.289", "Zn4–Cu1 2.780 → 2.678", "Zn5–Cu1 2.780 → 2.682", "O4–Zn6 2.025 → 1.932", "Zn8–O4 2.019 → 1.938", "Zn7–O4 2.017 → 1.938"], "columns": "atom | place at x = 0, in Å from the defect's middle | move to x = 1, in Å | moments at x = 0 and 1, in μB | Bader charges likewise", "nearest_atoms": ["Cu1 | 0.85 0.50 0.15 | 0.06 0.03 -0.25 | 0.71 0.00 | 1.12 0.63", "H1 | -0.85 -0.50 -0.15 | 0.07 0.05 -0.04 | 0.00 0.00 | 0.53 0.55", "O1 | -1.60 -0.92 -0.58 | 0.04 0.02 0.02 | 0.00 0.00 | -1.24 -1.25", "O2 | 0.24 2.11 -0.50 | -0.03 0.09 -0.05 | 0.07 0.00 | -1.27 -1.27", "O3 | 1.94 -0.84 -0.49 | 0.07 -0.07 -0.05 | 0.07 0.00 | -1.27 -1.27", "O4 | 0.28 0.17 1.94 | -0.05 -0.03 0.12 | 0.11 0.00 | -1.25 -1.30", "Zn1 | -1.42 -2.83 0.12 | 0.02 0.04 0.02 | 0.00 0.00 | 1.31 1.31", "Zn2 | -3.16 0.19 0.12 | 0.04 0.00 0.01 | 0.00 0.00 | 1.31 1.31", "Zn3 | -1.40 -0.81 -2.63 | 0.02 0.01 0.02 | 0.00 0.00 | 1.32 1.31", "Zn4 | 3.60 0.14 0.11 | -0.06 0.01 0.01 | 0.00 0.00 | 1.30 1.29", "Zn5 | 1.92 3.06 0.11 | -0.02 -0.06 0.01 | 0.00 0.00 | 1.30 1.29", "Zn6 | -1.36 -0.78 2.64 | 0.01 0.00 0.03 | 0.01 0.00 | 1.32 1.30", "Zn7 | 1.88 -0.81 2.69 | -0.05 0.03 -0.03 | 0.00 0.00 | 1.31 1.30", "Zn8 | 0.23 2.04 2.70 | 0.00 -0.06 -0.04 | 0.00 0.00 | 1.31 1.30"]}, "curves_in_HSE06": {"columns": "x | Q in u½Å | the cell's energy in eV above its own minimum, of Cu_Zn–H_i(+1) | of Cu_Zn–H_i(0). Brackets mark a point that the curve leaves out, as one charge's electrons are changing their state there or before it, and a dash one that wasn't obtained.", "points": ["-1.07 | -2.96 | 2.670 | 4.350", "-0.85 | -2.36 | 1.460 | 3.054", "-0.62 | -1.71 | 0.652 | 2.071", "-0.38 | -1.04 | 0.207 | 1.365", "0.00 | 0.00 | 0.000 | 0.648", "0.25 | 0.69 | 0.066 | 0.347", "0.50 | 1.38 | 0.236 | 0.148", "0.75 | 2.08 | 0.482 | 0.036", "1.00 | 2.77 | 0.785 | 0.000", "1.49 | 4.13 | 1.510 | 0.132", "2.05 | 5.67 | (2.459) | 0.596", "2.61 | 7.23 | – | 1.400", "3.20 | 8.85 | – | 2.599"]}, "host_crystal": {"primitive_cell_Å": ["3.2354 0.0000 0.0000", "-1.6177 2.8020 0.0000", "0.0000 0.0000 5.2115"], "supercell_matrix": [[2, 4, -1], [1, -3, -1], [-4, -3, -1]], "nearest_image_Å": 12.4, "means_over_directions_in_r²SCAN": {"optical_permittivity": 4.36, "static_permittivity": 9.08, "mean_longitudinal_optical_phonon_meV": 70}, "masses_of_one_band_and_valley_in_HSE06": {"electron": {"density_of_states": 0.25, "harmonic_mean": 0.25}, "hole": {"density_of_states": 1.7, "harmonic_mean": 0.7}}}, "notes_on_the_results": {"notes_with_values_in_HSE06_unless_they_name_another_method": ["In HISS an atom ended over 0.25 Å from its start, so the values are for another structure than HSE06's."]}, "run_times": ["HSE06 relaxation and search for lower electronic states in our DFT code, 3 runs (141 atoms): 22 to 35 s each on one H100.", "HSE06 in our DFT code: both charges' relaxations, the points of both curves, and the searches for lower electronic states (141 atoms): 197 s on one H100.", "HSE06 relaxation of the perfect supercell, and band edges in the primitive cell, in our DFT code (140 atoms): 13 s on one H200.", "HSE06 electron–phonon couplings with the band edges in our DFT code (141 atoms): 138 s on one H100.", "DD-r²SCAN in our DFT code: both charges' relaxations, the points of both curves, and the searches for lower electronic states (141 atoms): 230 s on one H100.", "DD-r²SCAN relaxation of the perfect supercell, and band edges in the primitive cell, in our DFT code (140 atoms): 17 s on one H200.", "HISS in our DFT code: both charges' relaxations, the points of both curves, and the searches for lower electronic states (141 atoms): 270 s on one H100.", "HISS relaxation of the perfect supercell, and band edges in the primitive cell, in our DFT code (140 atoms): 26 s on one H200.", "r²SCAN in our DFT code: both charges' relaxations, the points of both curves, and the searches for lower electronic states (141 atoms): 683 s on 32 vCPUs (Intel Xeon 6975P-C).", "r²SCAN relaxation of the perfect supercell, and band edges in the primitive cell, in our DFT code (140 atoms): 12 s on 32 vCPUs (AMD EPYC)."]}